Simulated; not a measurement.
{"formula": "Pd8Bi2Te", "space_group": "C2/m", "property": "Bader charges", "method": {"name": "r²SCAN, with Bader's analysis of the density", "program": "our DFT code", "known_error": "In our tests on over 100 crystals, our DFT code's and VASP's mean charges of an element differed by 0.01 e in the median, and by about 0.3 e at most, in perchlorates, where our DFT code's match a calculation with all the electrons."}, "notes": ["Sites are numbered by element in the order of the structure's list, and are given only where an element's atoms differ by 0.05 e or more.", "A Bader charge is not an oxidation state: in a salt it's usually smaller, and in an alloy it also counts how the atoms share the space.", "Our own script averages the atoms' charges, and gives any maximum of the density on a bond between two like atoms of a non-metal or metalloid to those atoms.", "Electrons between the atoms, as in an electride, count as an atom's unless the density has a maximum there.", "The values leave out spin–orbit coupling."], "structure": {"cell": {"a": 15.115, "b": 4.386, "c": 6.038, "beta": 103.43}, "sites": [["Pd", "4i", 0.0853, 0, 0.4402], ["Pd", "4i", 0.1657, 0, 0.9191], ["Pd", "4i", 0.3402, 0, 0.7943], ["Pd", "4i", 0.473, 0, 0.2508], ["Bi", "4i", 0.3, 0, 0.3298], ["Te", "2a", 0, 0, 0]], "relaxed_in": "r²SCAN", "starting_structure": "a calculated one from the Alexandria database"}, "values": {"mean_charges_e": {"Pd": -0.19, "Bi": 0.58, "Te": 0.37}, "charges_of_unlike_sites_e": {"Pd1": -0.17, "Pd2": -0.24, "Pd3": -0.2, "Pd4": -0.15}, "mean_basin_volumes_Å3": {"Pd": 17.0, "Bi": 20.2, "Te": 18.7}}, "ground_state": {"method": "r²SCAN", "program": "our DFT code", "energy_above_hull_meV_per_atom": 33, "magnetic_order": "none"}, "run_times": {"this_property": ["Our DFT code, r²SCAN single point with Bader charges (11 atoms, 450 k-points): 26 s on 16 vCPUs (AMD EPYC)."]}}